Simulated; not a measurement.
{"title": "Co-reactant's ligand exchange, on α-cristobalite SiO₂(101) with 4.9 single silanols per nm²: first HfCp(NMe₂)₃ binds at O–H and loses NMe₂ as HNMe₂; and in this step MeOH replaces the grafted group's NMe₂ with OMe, releasing HNMe₂", "sort": "co-reactant's ligand exchange", "process": "Steps of this sort occur in a co-reactant's half-cycle of atomic layer deposition. These molecules and this surface are one of many combinations that were calculated for comparison, and need not be a working process.", "equation": "O–Hf(C₅H₅)(NMe₂)₂* + MeOH → O–Hf(C₅H₅)(NMe₂)(OMe)* + HNMe₂", "notation": "A star marks what is bound to the surface. The atoms before a grafted atom count the surface's hydrogens that its ligands have taken, and it may be bonded to more. Cp is cyclopentadienyl and NMe₂ is dimethylamido.", "surface": "α-cristobalite SiO₂(101) with 4.9 single silanols per nm², carrying the product of O–H* + HfCp(NMe₂)₃ → O–Hf(C₅H₅)(NMe₂)₂* + HNMe₂. Its Hf atom is bonded to one O of the face's own", "molecules": ["HfCp(NMe₂)₃, (cyclopentadienyl)tris(dimethylamido)hafnium", "MeOH, methanol", "HNMe₂, dimethylamine"], "series": [{"series": "on α-cristobalite SiO₂(101) with 4.9 single silanols per nm²: first M(C₅H₅)(NMe₂)₃ binds at O–H and loses NMe₂ as HNMe₂; and in this step MeOH replaces the grafted group's NMe₂ with OMe, releasing HNMe₂", "what_changes": "the central atom M", "here": "Hf"}, {"series": "on α-cristobalite SiO₂(101) with 4.9 single silanols per nm²: first a precursor of Hf binds at O–H and loses NMe₂ as HNMe₂; and in this step MeOH replaces the grafted group's NMe₂ with OMe, releasing HNMe₂", "what_changes": "the rest of the precursor", "here": "HfCp(NMe₂)₃"}, {"series": "on α-cristobalite SiO₂(101) with 4.9 single silanols per nm²: first HfCp(NMe₂)₃ binds at O–H and loses NMe₂ as HNMe₂; and in this step HY replaces the grafted group's NMe₂ with Y, releasing HNMe₂", "what_changes": "the molecule HY", "here": "MeOH"}], "method": {"slab": "The slab was cut from the bulk crystal, with two sheets of tetrahedra. Its lowest layers are held at the bulk's places, and their cut bonds are capped with H. Its top was annealed with the learned potential PET-MAD-S 1.6, and r²SCAN+rVV10 then chose among several forms. The cell has r²SCAN+rVV10's own lattice constants. For this record DFT relaxed all but the 40 held atoms of the slab's 140 (HfSi₃₂C₉H₃₂N₂O₆₄), in a periodic cell of 12.86 by 12.86 Å at 99° (1.63 nm²) that is 27.5 Å high.", "dft": "Plane-wave PAW DFT in our DFT code, with a cutoff of 540 eV (around which the plane waves fade out), the Γ point alone, Gaussian smearing of 0.01 eV and a dipole correction. Each gas is one molecule in a box, at the same cutoff. Structures were converged on r²SCAN+rVV10's own forces, to 0.03 eV/Å unless a doubt says otherwise, by our optimiser, in which a learned potential only chooses the next point. Each energy is then a single point with a search for lower electronic states, magnetic ones included. The values in HSE06-D3(BJ), rev-vdW-DF2, RPBE and ωB97M-V are such single points on r²SCAN+rVV10's structures, and not those methods' own minima or saddles. RPBE has no dispersion term, so can put a state that dispersion binds, as it does a large adsorbed molecule, far too high.", "search": "Paths were searched with the potential PET-MAD (PET-MAD-S 1.6, learned from r²SCAN without spin), with D3(BJ) added. From 6 choices of reacting atoms it relaxed 218 poses with the bonds half made, tried to climb from 32 of them to saddles, and drove the bonds from 20 other starts, and found 34 paths, repeats included. The choices were of these sorts: at the grafted Hf, with the molecule's hydrogen going straight to the NMe₂; at the grafted Hf, with the molecule's proton passed on by an OH bonded to one Si. A second learned potential made 159 further searches for saddles and relaxed 200 poses of the adsorbed gas. 10 of the lowest paths were then tried in DFT. The record gives one that runs downhill from the gas if there is one, and otherwise the lowest, preferring those without side reactions. Each saddle has a negative curvature in DFT, and was followed down on both sides. A lower path, or another reaction altogether, may exist. Any barrier between the gas and the path's start wasn't searched for in DFT.", "zero_point_terms": "They are harmonic, from the vibrations of 16 atoms at and around the reacting bonds, with all the others held. Each is for r²SCAN+rVV10's own states, and needn't suit a method whose value is between others.", "warnings": "The optimiser's points go through the program's interface for dynamics, which can warn of a trajectory's energy whenever the search jumps to an unrelated structure. A real change of electronic state at a given structure shows against its single point, and is then listed as a doubt."}, "known_errors": ["This sort of step missed our check against measurements. Against 4 measured apparent activation energies, of silanes with silica's OH and of water with Al–CH₃, with zero-point terms added, r²SCAN+rVV10 was off by 0.27 eV on average (31% of their mean size), and too low in 2. On the same structures the error was 0.26 eV (30%) in HSE06-D3(BJ), 0.28 eV (33%) in rev-vdW-DF2, 0.48 eV (56%) in RPBE. Of 5 differences over 0.3 eV between those cases, r²SCAN+rVV10 had the right sign in 3, and was off by 0.45 eV (55%) on average. One reference was measured in supercritical CO₂, and one is our slope through two measured rates. No barrier of a metal precursor, or on a nitride, was checked. As a rough test of energies, one molecule's ligand exchanges in r²SCAN+rVV10 released this share of a whole cycle's measured heat, which includes the film's condensation: 72% for Al₂O₃.", "In 97 random steps of this kind, searched with one potential, a second search with twice the tries found a path more than 0.1 eV lower, or one with no barrier, in 16, where barriers averaged 0.9 eV. Three slower ones hadn't ended, and neither search can find a mechanism that wasn't among its routes.", "On our structures, mostly of non-metals, VASP's single points repeated 133 of r²SCAN+rVV10's barriers to 0.008 eV on average (1% of their mean size), and 159 reaction energies to 0.012 eV (1%). A finer k-mesh moved such values by under 0.01 eV on average (under 1%), and by 0.17 eV at most.", "Energies are electronic ones, extrapolated to no smearing, with no zero-point, thermal or entropy terms and no spin–orbit coupling. They hold for this slab and coverage, and the slab's size wasn't varied for this case."], "doubts": ["Some of these results are doubtful; see the notes after them."], "reacting_bonds": {"site_and_mechanism": "at the grafted Hf, with the molecule's hydrogen going straight to the NMe₂", "bonds_to_form": ["H146–N133", "Hf112–O142"], "bonds_to_break": ["O142–H146"], "bonds_free_to_break_or_stay": ["Hf112–N133"]}, "outcome": "Two saddles were found on the path.", "values": [{"quantity": "barrier", "definition": "The energy of saddle 2 less that of the adsorbed complex. It's the path's largest rise from a minimum to a later saddle. The path itself starts 0.17 eV above the latter, and no barrier between those two was calculated.", "eV": {"r²SCAN+rVV10": 0.45, "HSE06-D3(BJ)": 0.49, "rev-vdW-DF2": 0.4, "RPBE": 0.45, "ωB97M-V": 0.48}, "agreement": "The slab's 4 methods with dispersion span 0.09 eV, or 20% of r²SCAN+rVV10's value.", "zero_point_term_to_add_eV": {"r²SCAN+rVV10": 0.0}}, {"quantity": "saddle's energy from the gas", "definition": "The energy of saddle 2 less that of the reactants apart. It's negative where the saddle lies below the gas's level.", "eV": {"r²SCAN+rVV10": -0.4, "HSE06-D3(BJ)": -0.34, "rev-vdW-DF2": -0.38, "RPBE": 0.2, "ωB97M-V": -0.3}, "agreement": "The slab's 4 methods with dispersion agree on the sign, and span 0.10 eV, or 25% of r²SCAN+rVV10's value. RPBE, without dispersion, has the opposite sign to r²SCAN+rVV10.", "zero_point_term_to_add_eV": {"r²SCAN+rVV10": 0.07}}, {"quantity": "reverse barrier", "definition": "The energy of saddle 2 less that of the path's end. It's the largest such rise on the way back from the path's end.", "eV": {"r²SCAN+rVV10": 0.53, "HSE06-D3(BJ)": 0.44, "rev-vdW-DF2": 0.39, "RPBE": 0.12, "ωB97M-V": 0.66}, "agreement": "The slab's 4 methods with dispersion span 0.27 eV, or 51% of r²SCAN+rVV10's value.", "zero_point_term_to_add_eV": {"r²SCAN+rVV10": -0.07}}, {"quantity": "adsorption energy", "definition": "The energy of the adsorbed complex less that of the reactants apart. It's negative where the gas binds, before it reacts. Only places near the reacting sites were searched.", "eV": {"r²SCAN+rVV10": -0.84, "HSE06-D3(BJ)": -0.82, "rev-vdW-DF2": -0.79, "RPBE": -0.26, "ωB97M-V": -0.78}, "agreement": "The slab's 4 methods with dispersion agree on the sign, and span 0.06 eV, or 7% of r²SCAN+rVV10's value. RPBE, without dispersion, has the same sign as r²SCAN+rVV10.", "zero_point_term_to_add_eV": {"r²SCAN+rVV10": 0.07}}, {"quantity": "reaction energy", "definition": "The energy of the products apart less that of the reactants apart. It's negative where the step releases energy. The surface after was relaxed from this path's end, and may not be in its lowest form.", "eV": {"r²SCAN+rVV10": -0.63, "HSE06-D3(BJ)": -0.63, "rev-vdW-DF2": -0.61, "RPBE": -0.88, "ωB97M-V": -0.64}, "agreement": "The slab's 4 methods with dispersion agree on the sign, and span 0.03 eV, or 5% of r²SCAN+rVV10's value. RPBE, without dispersion, has the same sign as r²SCAN+rVV10.", "zero_point_term_to_add_eV": {"r²SCAN+rVV10": 0.02}}, {"quantity": "reaction energy to the lowest product found", "definition": "The same equation's energy, to the lowest product of a separate search over sites and conformers, which a learned potential proposed and DFT relaxed. No path to that product was calculated. This case's series take this value. Its route or site, before it relaxed: at the grafted Hf, with the molecule's hydrogen going straight to the NMe₂. In it Hf112 is bonded to O142, O98, N133, C116, C117, C115, C113 and C114; O142 is bonded to C141 and Hf112.", "eV": {"r²SCAN+rVV10": -0.75, "HSE06-D3(BJ)": -0.75, "rev-vdW-DF2": -0.74, "RPBE": -1.02, "ωB97M-V": -0.77}, "agreement": "The slab's 4 methods with dispersion agree on the sign, and span 0.03 eV, or 4% of r²SCAN+rVV10's value. RPBE, without dispersion, has the same sign as r²SCAN+rVV10."}, {"quantity": "reaction energy before anything leaves", "definition": "The energy of the path's end less that of the reactants apart.", "eV": {"r²SCAN+rVV10": -0.93, "HSE06-D3(BJ)": -0.78, "rev-vdW-DF2": -0.77, "RPBE": 0.08, "ωB97M-V": -0.97}, "agreement": "The slab's 4 methods with dispersion agree on the sign, and span 0.20 eV, or 22% of r²SCAN+rVV10's value. RPBE, without dispersion, has the opposite sign to r²SCAN+rVV10.", "zero_point_term_to_add_eV": {"r²SCAN+rVV10": 0.14}}, {"quantity": "desorption energy of what leaves", "definition": "The energy of the products apart less that of the path's end. It includes the surface's relaxation afterwards, and no barrier to it was searched for.", "eV": {"r²SCAN+rVV10": 0.3, "HSE06-D3(BJ)": 0.15, "rev-vdW-DF2": 0.17, "RPBE": -0.96, "ωB97M-V": 0.32}, "agreement": "The slab's 4 methods with dispersion agree on the sign, and span 0.17 eV, or 57% of r²SCAN+rVV10's value. RPBE, without dispersion, has the opposite sign to r²SCAN+rVV10.", "zero_point_term_to_add_eV": {"r²SCAN+rVV10": -0.13}}], "notes": ["The first path began above the adsorbed complex, and had its top at -0.30 eV from the reactants apart in r²SCAN+rVV10. So the potential also drove the step's bonds from that complex, and DFT tried the lowest of those paths. This record gives the second path. The first's last energy is -0.55 eV.", "No rate is given, since the barrier or the vibrations that were calculated don't support one."], "states": {"about": "All of these are r²SCAN+rVV10's, unless a key names another method. An atom's number is its place in the cell, and a bonded neighbour is any atom within about 1.3 times the sum of the covalent radii, which at a saddle can be a mere contact. Energies count from the surface before the step, with any arriving gas far away. An imaginary wavenumber is from DFT's curvature along a direction that the optimiser's model gave, so its size is a lower limit. Stiff vibrations are the harmonic ones above 1300 cm⁻¹, of the atoms around the reacting bonds alone. A slab's gap and edges are those of the whole thin slab at its k-points, surface states and underside included, so they aren't the material's own. Where a molecule has no bound empty level, its LUMO is a state of its box. The dipole is the whole cell's, and is positive where its positive end is on top.", "in_order": [{"state": "the surface before the step", "is": "a minimum", "lengths_Å": {"Hf112–N133": 2.01}, "bonded_neighbours_Å": {"Hf112": "O98 1.98, N133 2.01, N124 2.10, C114 2.48, C113 2.48, C117 2.50, C115 2.51, C116 2.52, C134 2.80", "N133": "C132 1.44, C134 1.46, Hf112 2.01"}, "bader_charges_e": {"Hf112": 2.42, "N133": -1.25}, "gap_eV": {"r²SCAN+rVV10": 4.27, "HSE06-D3(BJ)": 5.05}, "band_edges_from_the_vacuum_eV": {"r²SCAN+rVV10": {"highest_filled": -5.33, "lowest_empty": -1.06}, "HSE06-D3(BJ)": {"highest_filled": -5.92, "lowest_empty": -0.87}}, "dipole_e_Å": 0.47}, {"state": "the arriving gas", "is": "a molecule of CH₄O", "lengths_Å": {"O142–H146": 0.96}, "stiff_vibrations_per_cm": [1376, 1474, 1495, 1508, 2990, 3036, 3114, 3831], "bonded_neighbours_Å": {"O142": "H146 0.96, C141 1.42", "H146": "O142 0.96"}, "bader_charges_e": {"O142": -1.11, "H146": 0.56}, "homo_lumo_gap_eV": {"r²SCAN+rVV10": 6.43, "HSE06-D3(BJ)": 7.07}}, {"state": "the adsorbed complex", "is": "a minimum off the path, the lowest that was found with the gas whole, which may lie at another site", "energy_eV": -0.84, "lengths_Å": {"O142–H146": 0.99, "H146–O105": 1.7, "O142–H111": 1.7}, "bonded_neighbours_Å": {"O105": "H109 1.03, Si82 1.62", "H111": "O107 0.98", "O142": "H146 0.99, C141 1.43", "H146": "O142 0.99"}, "bader_charges_e": {"O105": -1.51, "H111": 0.65, "O142": -1.2, "H146": 0.65, "sum over the atoms from the gas": 0.02}, "gap_eV": {"r²SCAN+rVV10": 4.26, "HSE06-D3(BJ)": 5.06}, "dipole_e_Å": 0.75}, {"state": "the path's start", "is": "a minimum", "energy_eV": -0.67, "lengths_Å": {"H146–N133": 1.61, "Hf112–O142": 3.94, "O142–H146": 1.03, "Hf112–N133": 2.11}}, {"state": "saddle 1", "is": "a saddle", "energy_eV": -0.61, "lengths_Å": {"H146–N133": 1.25, "Hf112–O142": 3.88, "O142–H146": 1.25, "Hf112–N133": 2.18}, "angles_deg": {"O142–H146–N133": 172, "Hf112–N133–H146": 109, "H146–O142–Hf112": 28, "N133–Hf112–O142": 37}, "imaginary_wavenumber_per_cm": 587, "bonded_neighbours_Å": {"Hf112": "O98 1.96, N124 2.00, N133 2.18, C113 2.47, C114 2.48, C117 2.49, C115 2.50, C116 2.51, C125 2.77", "N133": "H146 1.25, C132 1.47, C134 1.47, Hf112 2.18", "O142": "H146 1.25, C141 1.42", "H146": "O142 1.25, N133 1.25"}, "bader_charges_e": {"Hf112": 2.41, "N133": -1.23, "O142": -1.19, "H146": 0.56}, "gap_eV": {"r²SCAN+rVV10": 4.27, "HSE06-D3(BJ)": 5.2}, "dipole_e_Å": 0.88}, {"state": "intermediate 1", "is": "a minimum", "energy_eV": -0.64, "lengths_Å": {"H146–N133": 1.1, "Hf112–O142": 4.04, "O142–H146": 1.51, "Hf112–N133": 2.22}}, {"state": "saddle 2", "is": "a saddle", "energy_eV": -0.4, "lengths_Å": {"H146–N133": 1.07, "Hf112–O142": 2.97, "O142–H146": 1.58, "Hf112–N133": 2.26}, "angles_deg": {"O142–H146–N133": 158, "Hf112–N133–H146": 88, "H146–O142–Hf112": 56, "N133–Hf112–O142": 58}, "imaginary_wavenumber_per_cm": 69, "bonded_neighbours_Å": {"Hf112": "O98 1.96, N124 2.01, N133 2.26, C114 2.46, C115 2.48, C113 2.49, C116 2.53, C117 2.54", "N133": "H146 1.07, C132 1.47, C134 1.47, Hf112 2.26", "O142": "C141 1.42", "H146": "N133 1.07"}, "bader_charges_e": {"Hf112": 2.42, "N133": -1.22, "O142": -1.21, "H146": 0.5}, "gap_eV": {"r²SCAN+rVV10": 4.04, "HSE06-D3(BJ)": 4.95}, "dipole_e_Å": 0.95}, {"state": "the path's end", "is": "a minimum", "energy_eV": -0.93, "lengths_Å": {"H146–N133": 1.01, "Hf112–O142": 2.15, "O142–H146": 2.21, "Hf112–N133": 2.45}, "bonded_neighbours_Å": {"Hf112": "O98 2.02, O142 2.15, N124 2.03, N133 2.45, C117 2.54, C116 2.55, C113 2.55, C114 2.57, C115 2.58", "N133": "H146 1.01, C132 1.47, C134 1.48, Hf112 2.45", "O142": "C141 1.42, Hf112 2.15", "H146": "N133 1.01"}, "bader_charges_e": {"Hf112": 2.47, "N133": -1.1, "O142": -1.22, "H146": 0.39}, "gap_eV": {"r²SCAN+rVV10": 4.09, "HSE06-D3(BJ)": 4.8}, "dipole_e_Å": 0.86}, {"state": "the surface after the step", "is": "a minimum", "lengths_Å": {"Hf112–O142": 2.03}, "stiff_vibrations_per_cm": [1471, 1489, 1495, 2981, 3056, 3065], "bonded_neighbours_Å": {"Hf112": "O98 1.96, O142 2.03, N124 2.01, C117 2.48, C113 2.49, C116 2.50, C114 2.51, C115 2.51, C125 2.85", "O142": "C141 1.43, Hf112 2.03"}, "bader_charges_e": {"Hf112": 2.46, "O142": -1.23}, "gap_eV": {"r²SCAN+rVV10": 4.26, "HSE06-D3(BJ)": 5.08}, "band_edges_from_the_vacuum_eV": {"r²SCAN+rVV10": {"highest_filled": -5.28, "lowest_empty": -1.02}, "HSE06-D3(BJ)": {"highest_filled": -5.87, "lowest_empty": -0.79}}, "dipole_e_Å": 0.57}, {"state": "the leaving gas", "is": "a molecule of C₂H₇N", "lengths_Å": {"H146–N133": 1.01}, "bonded_neighbours_Å": {"N133": "H146 1.01, C132 1.45, C134 1.45", "H146": "N133 1.01"}, "bader_charges_e": {"N133": -1.03, "H146": 0.34}, "homo_lumo_gap_eV": {"r²SCAN+rVV10": 5.15, "HSE06-D3(BJ)": 5.6}}]}, "structures": {"about": "Positions in Å of the reacting groups and the atoms that hold them, with the vacuum along +z. The slab is periodic in its plane, so two bonded atoms may be printed a cell apart. The minima and saddles are r²SCAN+rVV10's.", "the path's start": "Hf112 1.34 10.56 15.95; C132 -0.73 11.70 18.02; N133 -0.47 11.45 16.60; C134 -1.66 10.91 15.95; H135 -1.00 10.77 18.55; H136 0.16 12.11 18.49; H137 -1.56 12.40 18.15; H138 -1.45 10.62 14.92; H139 -2.46 11.67 15.91; H140 -2.07 10.03 16.47; C141 -0.82 14.83 16.73; O142 -0.74 13.89 15.66; H143 -1.78 14.76 17.24; H144 -0.71 15.84 16.31; H145 -0.01 14.67 17.44; H146 -0.56 12.94 16.02", "saddle 1": "Hf112 1.35 10.67 15.92; C132 -0.76 11.84 17.95; N133 -0.51 11.63 16.52; C134 -1.69 11.05 15.86; H135 -0.98 10.90 18.45; H136 0.11 12.29 18.42; H137 -1.62 12.51 18.09; H138 -1.46 10.79 14.83; H139 -2.51 11.78 15.84; H140 -2.04 10.15 16.37; C141 -0.86 14.93 16.59; O142 -0.72 13.94 15.58; H143 -1.88 14.93 17.00; H144 -0.65 15.92 16.18; H145 -0.16 14.75 17.42; H146 -0.53 12.80 16.05", "saddle 2": "Hf112 0.96 10.92 15.94; C132 -1.40 11.41 18.05; N133 -1.17 11.27 16.61; C134 -2.26 10.54 15.95; H135 -1.39 10.44 18.54; H136 -0.62 12.04 18.49; H137 -2.38 11.88 18.24; H138 -2.04 10.41 14.89; H139 -3.20 11.09 16.04; H140 -2.39 9.55 16.40; C141 -0.55 14.38 16.57; O142 -0.45 13.49 15.47; H143 -1.53 14.32 17.05; H144 -0.41 15.42 16.24; H145 0.22 14.17 17.32; H146 -1.11 12.23 16.16", "the path's end": "Hf112 0.03 11.06 15.78; C132 -2.68 11.13 17.97; N133 -2.18 11.62 16.68; C134 -3.25 11.54 15.65; H135 -2.92 10.07 17.90; H136 -1.91 11.27 18.74; H137 -3.58 11.68 18.27; H138 -2.87 11.91 14.70; H139 -4.12 12.14 15.94; H140 -3.56 10.50 15.53; C141 -0.53 14.09 16.45; O142 -0.38 13.13 15.40; H143 -1.56 14.48 16.48; H144 0.13 14.94 16.28; H145 -0.28 13.66 17.42; H146 -2.00 12.61 16.80"}, "notes_on_the_results": {"doubts": ["Another proposed path, which might be lower, came to nothing in DFT. Its hardest step came after the ligand was freed."]}, "run_times": ["search for the lowest product with the learned potential PET-MAD and D3(BJ), 2 runs (146 to 150 atoms): 647 to 1,033 s each on 16 vCPUs (AMD EPYC, Intel Xeon).", "first guesses at the step's saddles with the learned potential PET-MAD and D3(BJ), 2 runs (146 to 150 atoms): 430 to 701 s each on 16 vCPUs (AMD EPYC, Intel Xeon).", "relaxations with a learned potential, and not DFT, 3 runs (136 to 146 atoms): 21 to 47 s each on one shared H100.", "checks of the proposed structures with the learned potential PET-MAD and D3(BJ), 3 runs (146 to 150 atoms): 74 to 622 s each on 8 vCPUs (AMD EPYC).", "r²SCAN+rVV10 relaxation in our DFT code, with the learned potential PET-MAD choosing the steps, 19 runs (112 to 146 atoms): 32 to 551 s each on 16 vCPUs (AMD EPYC, AMD EPYC 9755, Intel Xeon, Intel Xeon Platinum 8488C).", "r²SCAN+rVV10 single point in our DFT code, with a search for lower electronic states, 28 runs (112 to 146 atoms): 43 to 422 s each on 16 vCPUs (AMD EPYC, Intel Xeon, Intel Xeon Platinum 8488C).", "r²SCAN+rVV10 relaxation of a molecule in our DFT code, with the learned potential PET-MAD choosing the steps (38 atoms): 103 s on 16 vCPUs (AMD EPYC).", "r²SCAN+rVV10 single point of a molecule in our DFT code, with a search for lower electronic states (38 atoms): 48 s on 16 vCPUs (AMD EPYC).", "search for the step's paths with the learned potential PET-MAD and D3(BJ) (146 atoms): 7,559 s on 16 vCPUs (AMD EPYC).", "searches for saddles and their ends with a learned potential, and not DFT, 3 runs (146 atoms): 20 to 238 s each on one shared H100.", "turning groups about their bonds, with no energies: 3 s on 4 vCPUs (AMD EPYC).", "r²SCAN+rVV10 relaxation of a molecule in our DFT code, with the learned potential PET-MAD choosing the steps, 5 runs (6 to 10 atoms): 16 to 50 s each on 8 vCPUs (AMD EPYC, Intel Xeon).", "r²SCAN+rVV10 single point of a molecule in our DFT code, with a search for lower electronic states, 5 runs (6 to 10 atoms): 18 to 67 s each on 8 vCPUs (AMD EPYC, Intel Xeon).", "r²SCAN+rVV10 search for saddles and their ends in our DFT code, with the learned potential PET-MAD choosing the steps, 2 runs (146 atoms): 771 to 6,818 s each on 16 vCPUs (AMD EPYC).", "rev-vdW-DF2 single point in our DFT code, with a search for lower electronic states, 2 runs (136 to 140 atoms): 64 to 69 s each on 16 vCPUs (AMD EPYC).", "RPBE single point in our DFT code, with a search for lower electronic states, 2 runs (136 to 140 atoms): 44 to 48 s each on 16 vCPUs (AMD EPYC).", "HSE06-D3(BJ) single point in our DFT code, with a search for lower electronic states (136 atoms): 429 s on 16 vCPUs (Intel Xeon).", "ωB97M-V single point in our DFT code, with a search for lower electronic states (136 atoms): 578 s on 16 vCPUs (AMD EPYC).", "rev-vdW-DF2 single point of a molecule in our DFT code, with a search for lower electronic states, 3 runs (6 to 10 atoms): 13 to 59 s each on 8 vCPUs (AMD EPYC).", "RPBE single point of a molecule in our DFT code, with a search for lower electronic states, 3 runs (6 to 10 atoms): 7 to 37 s each on 8 vCPUs (AMD EPYC).", "HSE06-D3(BJ) single point of a molecule in our DFT code, with a search for lower electronic states, 3 runs (6 to 10 atoms): 14 to 73 s each on 8 vCPUs (AMD EPYC).", "ωB97M-V single point of a molecule in our DFT code, with a search for lower electronic states, 3 runs (6 to 10 atoms): 45 to 165 s each on 8 vCPUs (AMD EPYC, AMD EPYC 9755, Intel Xeon).", "HSE06-D3(BJ) single point in our DFT code, with a search for lower electronic states (140 atoms): 14 s on one H200.", "ωB97M-V single point in our DFT code, with a search for lower electronic states (140 atoms): 30 s on one H200.", "rev-vdW-DF2 single points on 4 structures in our DFT code, with a search for lower electronic states (146 atoms): 225 s on 16 vCPUs (AMD EPYC).", "RPBE single points on 4 structures in our DFT code, with a search for lower electronic states (146 atoms): 210 s on 16 vCPUs (AMD EPYC).", "HSE06-D3(BJ) single points on 4 structures in our DFT code, with a search for lower electronic states (146 atoms): 949 s on 16 vCPUs (AMD EPYC).", "a run of our DFT code that needed more memory (146 atoms): 3,494 s on 16 vCPUs (AMD EPYC).", "ωB97M-V single points on 4 structures in our DFT code, with a search for lower electronic states (146 atoms): 4,320 s on 32 vCPUs (AMD EPYC 9755).", "r²SCAN+rVV10 force constants by finite differences in our DFT code, 11 runs (136 to 146 atoms): 574 to 1,544 s each on 16 vCPUs (AMD EPYC, Intel Xeon).", "r²SCAN+rVV10 force constants by finite differences in our DFT code, 3 runs (6 to 10 atoms): 66 to 401 s each on 8 vCPUs (AMD EPYC).", "search for paths from the adsorbed complex with the learned potential PET-MAD and D3(BJ) (146 atoms): 2,613 s on 8 vCPUs (AMD EPYC).", "r²SCAN+rVV10 search for a saddle in our DFT code, with the learned potential PET-MAD choosing the steps (146 atoms): 180 s on 16 vCPUs (AMD EPYC).", "rev-vdW-DF2 single points on 5 structures in our DFT code, with a search for lower electronic states (146 atoms): 398 s on 16 vCPUs (AMD EPYC).", "RPBE single points on 5 structures in our DFT code, with a search for lower electronic states (146 atoms): 218 s on 16 vCPUs (AMD EPYC).", "HSE06-D3(BJ) single points on 5 structures in our DFT code, with a search for lower electronic states (146 atoms): 75 s on one H100.", "ωB97M-V single points on 5 structures in our DFT code, with a search for lower electronic states (146 atoms): 166 s on one H100."]}